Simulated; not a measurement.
{"material": "amorphous SiO₂/largely crystalline HfO₂ with an oxide layer of 50% Ta and 50% Y", "family": "dipole layers between amorphous silica and largely crystalline hafnia", "design": {"dopant": "Y", "codopant": "Ta", "share": 50}, "added_cations_1e14_per_cm2": {"Ta": 3.63, "Y": 3.63}, "method": "Learned potentials made this structure. NEP89 quenched the two films, and PET-MAD relaxed them, and then, with every mass set to 25 u, melted the middle of the stack at 5000 K, held it at 3200 K for 4.5 ps, cooled it to 1400 K in 9 ps and then to 100 K, and relaxed it. r²SCAN at 500 eV (PAW, Γ point, dipole correction) then relaxed it for up to 12 steps, towards 0.12 eV/Å. Atoms tagged 0 stayed where the potentials put them, and those tagged 2 moved as one body. The undoped stacks' and crystalline oxides' values were calculated beforehand in the DFT code, with the same PAW files. A threshold shift is the vacuum step of a blank, which is the same stack with a layer of HfO₂, less this stack's.", "check_against_measurements": "This method missed its check: for six elements, differences between mean shifts were 0.32 V off, where 0.25 was allowed and predicting no change gives 0.44. That supports a large change's direction, and not its size. The other quantities are unchecked. Measured with Y alone, in other stacks: −0.14 V for 0.1 nm of its oxide, and −0.22 V for 0.7 nm (Zheng et al., IEEE Transactions on Electron Devices, 2022).", "limits": "There is no silicon channel, gate metal or fixed charge, and the layer was put at the interface by hand. The potentials have no explicit long-range electrostatics. PET-MAD's energies favour large dipoles more than r²SCAN's do, so it probably exaggerates differences between layers. The slab's free faces can set its gap. The melt's height is fixed by an assumed volume for each oxide, which the added thickness mostly repeats.", "note": "This is one small glass. Its step scatters from glass to glass by 0.6 to 1.2 V, depending on the layer, so only the mean of many is a prediction. A state's shares are as the DFT code divides it among the atoms, and another division would give other shares.", "zero_of_the_shifts": "The blank only adds HfO₂ to HfO₂, which should shift nothing, yet its vacuum step lies 0.26 ± 0.05 V from that of the stack with no layer, for an unknown cause. So the zero of these shifts is unsure by about that much, and those from the blank were mostly more negative than the measured ones. This layer's mean shift is negative from the blank and positive from the stack with no layer, so the calculation doesn't show which way it moves a threshold.", "threshold_shift_of_all_cells_V": {"mean": -0.255, "standard_error": 0.076, "cells": 125, "mean_from_the_stack_with_no_layer": 0.014}, "r2SCAN": {"vacuum_step_hafnia_less_silica_eV": -1.302, "slab_gap_eV": 4.04, "highest_filled_state_shares": {"Si": 0.0, "O": 0.94, "Hf": 0.04, "Y": 0.01, "Ta": 0.01}, "lowest_empty_state_shares": {"Si": 0.01, "O": 0.36, "Hf": 0.07, "Y": 0.01, "Ta": 0.56}, "threshold_shift_V": 0.054, "largest_force_left_eV_per_angstrom": 0.083, "dopants": {"Ta": {"effective_coordination_number": 4.53, "oxygen_bond_angstrom": 1.899, "share_of_its_oxygens_on_Si": 0.32, "share_of_its_oxygens_on_Hf": 0.47}, "Y": {"effective_coordination_number": 5.82, "oxygen_bond_angstrom": 2.263, "share_of_its_oxygens_on_Si": 0.41, "share_of_its_oxygens_on_Hf": 0.41}}, "Si_O_Si_bridges": 43, "oxygens_on_one_Si": 10, "O_O_bonds": 0}, "structure_from_the_learned_potentials": {"cell_angstrom": [10.5, 10.5, 30.0], "elements": "Si O O O O O O Si O Si O O Si O Si Si O O O O O O O Si O Si Si Si O Si O O Si O Si O O O Si Si O O O O O O Si Si O O O O O O Si Si O O O O O Si Si O O O O Si O Si O Si Hf O O Hf O O Hf Hf Hf O O Hf O O Hf O O O O O O Hf Hf O O Hf O O O O O O O O Hf O O Hf O O Hf Hf O O Hf O O O O O O Hf O Hf O O O Hf O O O Hf Hf Hf Hf O O O O O Hf Hf Y Ta O O Ta O O Y O Y O O O O O Ta O O O O Ta Y O O", "tags": "111010101010111010011001010101100011111010010110000111001101001101000001211112221112221121212212111211121112221221221211222121111212212121212222111111111111111111111111", "positions_angstrom": [[7.236, 4.143, 12.044], [3.295, 9.138, 11.684], [10.438, 1.803, 13.768], [4.388, 4.452, 6.335], [9.543, 5.98, 14.446], [7.135, 4.186, 6.268], [5.167, 3.592, 15.132], [8.097, 5.47, 6.643], [6.416, 2.734, 12.328], [2.338, 1.19, 6.079], [6.494, 1.447, 10.037], [5.652, 2.505, 7.712], [5.664, 7.436, 9.895], [7.12, 6.708, 10.006], [1.166, 2.803, 13.578], [0.326, 8.301, 8.704], [8.734, 8.204, 12.458], [5.387, 7.601, 8.312], [7.51, 8.94, 7.246], [7.674, 0.41, 12.28], [0.684, 4.301, 13.309], [2.685, 3.723, 8.047], [7.8, 0.941, 7.836], [1.839, 1.579, 10.916], [9.202, 10.196, 5.69], [6.535, 1.236, 11.621], [0.176, 9.542, 6.022], [9.823, 5.155, 13.064], [9.549, 5.746, 5.942], [4.86, 9.456, 11.81], [9.942, 6.035, 11.725], [5.148, 8.707, 6.05], [6.307, 1.23, 8.484], [0.181, 9.492, 7.636], [1.811, 9.102, 11.063], [3.983, 4.208, 12.165], [9.731, 8.075, 9.894], [4.617, 6.513, 10.742], [7.342, 5.248, 9.34], [5.132, 10.328, 6.307], [6.289, 5.369, 12.449], [1.743, 5.409, 6.107], [5.978, 4.854, 8.548], [8.583, 4.119, 12.914], [0.517, 6.892, 7.914], [3.211, 1.681, 9.982], [4.675, 5.636, 12.144], [0.481, 6.482, 6.34], [0.49, 7.967, 5.554], [2.345, 2.781, 5.621], [3.814, 0.568, 5.761], [5.648, 8.951, 10.49], [1.729, 8.628, 9.516], [2.115, 2.236, 12.369], [2.765, 4.144, 6.477], [6.256, 7.944, 6.982], [7.65, 4.158, 10.483], [9.06, 10.475, 15.179], [8.501, 5.274, 8.218], [5.023, 0.606, 11.99], [6.557, 0.323, 5.644], [7.849, 10.387, 6.575], [9.633, 1.435, 15.146], [1.243, 0.128, 11.151], [1.267, 0.123, 5.45], [0.99, 2.479, 9.84], [5.297, 0.058, 7.932], [2.272, 2.344, 8.792], [1.971, 1.234, 7.663], [5.749, 4.013, 7.158], [7.004, 6.656, 6.363], [9.86, 7.666, 11.5], [9.956, 2.249, 24.115], [4.295, 9.283, 18.644], [7.143, 4.118, 20.887], [0.596, 5.746, 20.486], [9.856, 7.299, 20.313], [3.559, 3.998, 24.542], [2.116, 7.497, 23.02], [4.707, 5.746, 24.108], [3.188, 4.028, 19.259], [6.887, 9.12, 18.748], [6.712, 5.784, 15.694], [9.955, 5.748, 24.124], [5.956, 5.747, 22.523], [5.998, 0.496, 24.49], [3.084, 0.432, 19.223], [3.68, 9.183, 15.14], [8.807, 7.5, 24.551], [9.564, 9.271, 18.853], [8.81, 0.505, 24.55], [4.177, 6.713, 16.188], [8.808, 3.997, 24.546], [4.705, 9.244, 24.114], [0.374, 9.288, 20.372], [0.706, 9.242, 22.539], [4.494, 0.364, 20.671], [8.181, 3.86, 18.954], [7.337, 5.826, 18.914], [0.75, 4.0, 24.488], [7.105, 7.548, 20.856], [9.12, 4.611, 17.211], [1.838, 3.935, 20.842], [3.234, 9.245, 22.726], [9.817, 4.237, 20.255], [9.839, 0.544, 20.669], [3.072, 7.535, 19.196], [8.486, 2.25, 22.726], [0.75, 0.498, 24.488], [7.372, 7.499, 23.017], [1.839, 9.192, 18.955], [3.558, 7.496, 24.541], [9.957, 9.248, 24.126], [5.882, 5.729, 20.389], [8.485, 9.251, 22.739], [3.23, 5.747, 22.725], [0.303, 2.274, 20.324], [0.713, 2.247, 22.533], [4.595, 4.073, 20.707], [7.005, 0.364, 20.897], [0.704, 5.751, 22.537], [3.237, 2.246, 22.732], [5.999, 4.003, 24.489], [5.587, 2.192, 20.531], [3.559, 0.495, 24.545], [8.291, 7.69, 19.006], [6.504, 3.69, 17.298], [1.936, 5.805, 18.946], [1.812, 0.578, 20.787], [7.373, 0.5, 23.022], [1.892, 7.523, 20.882], [8.484, 5.75, 22.736], [5.998, 7.493, 24.484], [5.012, 4.978, 16.629], [7.37, 4.0, 23.017], [5.726, 9.221, 20.412], [4.705, 2.247, 24.121], [1.663, 2.315, 18.686], [5.959, 2.253, 22.538], [6.98, 2.293, 19.233], [0.749, 7.499, 24.498], [5.959, 9.243, 22.532], [2.121, 3.996, 23.016], [2.122, 0.496, 23.018], [8.241, 0.513, 18.982], [2.065, 2.28, 16.741], [4.107, 6.554, 13.347], [0.277, 1.809, 16.29], [8.517, 5.893, 16.052], [5.546, 1.104, 14.884], [4.549, 5.562, 18.653], [5.18, 10.059, 16.631], [8.375, 2.512, 15.25], [7.725, 9.423, 13.814], [3.142, 3.854, 17.089], [3.106, 0.798, 17.005], [4.563, 7.443, 20.501], [6.814, 0.945, 17.111], [9.494, 2.291, 18.778], [4.72, 7.796, 14.693], [0.854, 8.184, 11.959], [8.764, 7.41, 17.031], [6.294, 8.566, 15.486], [4.156, 2.215, 19.046], [6.617, 2.347, 15.895], [4.292, 2.51, 13.422], [5.582, 8.777, 13.065], [2.29, 2.691, 14.774]]}, "structure_after_r2SCAN": {"cell_angstrom": [10.5, 10.5, 30.0], "elements": "Si O O O O O O Si O Si O O Si O Si Si O O O O O O O Si O Si Si Si O Si O O Si O Si O O O Si Si O O O O O O Si Si O O O O O O Si Si O O O O O Si Si O O O O Si O Si O Si Hf O O Hf O O Hf Hf Hf O O Hf O O Hf O O O O O O Hf Hf O O Hf O O O O O O O O Hf O O Hf O O Hf Hf O O Hf O O O O O O Hf O Hf O O O Hf O O O Hf Hf Hf Hf O O O O O Hf Hf Y Ta O O Ta O O Y O Y O O O O O Ta O O O O Ta Y O O", "tags": "111010101010111010011001010101100011111010010110000111001101001101000001211112221112221121212212111211121112221221221211222121111212212121212222111111111111111111111111", "positions_angstrom": [[7.194, 4.218, 12.066], [3.277, 9.187, 11.676], [10.368, 1.879, 13.818], [4.388, 4.452, 6.335], [9.501, 6.058, 14.521], [7.135, 4.186, 6.268], [5.099, 3.716, 15.183], [8.097, 5.47, 6.643], [6.35, 2.816, 12.323], [2.338, 1.19, 6.079], [6.497, 1.475, 10.036], [5.652, 2.505, 7.712], [5.654, 7.467, 9.897], [7.111, 6.737, 9.999], [1.107, 2.863, 13.614], [0.326, 8.301, 8.704], [8.694, 8.308, 12.441], [5.387, 7.601, 8.312], [7.51, 8.94, 7.246], [7.639, 0.524, 12.332], [0.623, 4.361, 13.349], [2.685, 3.723, 8.047], [7.8, 0.941, 7.836], [1.809, 1.632, 10.928], [9.202, 10.196, 5.69], [6.497, 1.314, 11.63], [0.176, 9.542, 6.022], [9.765, 5.233, 13.136], [9.549, 5.746, 5.942], [4.836, 9.522, 11.793], [9.895, 6.111, 11.798], [5.148, 8.707, 6.05], [6.307, 1.23, 8.484], [0.181, 9.492, 7.636], [1.79, 9.146, 11.062], [3.921, 4.293, 12.21], [9.73, 8.086, 9.895], [4.594, 6.553, 10.733], [7.336, 5.272, 9.34], [5.132, 10.328, 6.307], [6.239, 5.444, 12.46], [1.743, 5.409, 6.107], [5.978, 4.854, 8.548], [8.514, 4.208, 12.976], [0.517, 6.892, 7.914], [3.196, 1.712, 10.008], [4.625, 5.717, 12.157], [0.481, 6.482, 6.34], [0.49, 7.967, 5.554], [2.345, 2.781, 5.621], [3.814, 0.568, 5.761], [5.637, 8.985, 10.491], [1.72, 8.642, 9.523], [2.045, 2.292, 12.392], [2.765, 4.144, 6.477], [6.256, 7.944, 6.982], [7.644, 4.216, 10.515], [8.971, 10.57, 15.214], [8.501, 5.274, 8.218], [4.992, 0.672, 11.98], [6.557, 0.323, 5.644], [7.849, 10.387, 6.575], [9.556, 1.528, 15.197], [1.226, 0.172, 11.146], [1.267, 0.123, 5.45], [0.976, 2.505, 9.822], [5.297, 0.058, 7.932], [2.272, 2.344, 8.792], [1.971, 1.234, 7.663], [5.749, 4.013, 7.158], [7.004, 6.656, 6.363], [9.833, 7.731, 11.517], [9.796, 2.42, 24.209], [4.163, 9.433, 18.724], [6.995, 4.285, 20.98], [0.46, 5.904, 20.578], [9.719, 7.446, 20.382], [3.398, 4.169, 24.635], [1.956, 7.668, 23.114], [4.546, 5.917, 24.201], [3.057, 4.199, 19.326], [6.752, 9.273, 18.826], [6.675, 5.899, 15.802], [9.794, 5.92, 24.217], [5.796, 5.918, 22.616], [5.838, 0.667, 24.583], [2.958, 0.593, 19.305], [3.591, 9.306, 15.158], [8.646, 7.671, 24.644], [9.426, 9.438, 18.958], [8.65, 0.676, 24.643], [4.119, 6.806, 16.162], [8.647, 4.168, 24.639], [4.545, 9.415, 24.207], [0.232, 9.456, 20.465], [0.546, 9.413, 22.632], [4.348, 0.518, 20.755], [8.056, 4.019, 19.052], [7.204, 5.981, 19.0], [0.589, 4.171, 24.582], [6.964, 7.717, 20.941], [9.037, 4.748, 17.32], [1.702, 4.098, 20.922], [3.074, 9.416, 22.82], [9.682, 4.398, 20.351], [9.699, 0.712, 20.766], [2.93, 7.702, 19.302], [8.325, 2.421, 22.82], [0.59, 0.67, 24.582], [7.211, 7.67, 23.11], [1.701, 9.359, 19.06], [3.398, 7.668, 24.634], [9.797, 9.419, 24.219], [5.744, 5.896, 20.471], [8.324, 9.422, 22.832], [3.07, 5.918, 22.818], [0.179, 2.432, 20.407], [0.552, 2.419, 22.626], [4.448, 4.252, 20.785], [6.856, 0.527, 20.985], [0.544, 5.922, 22.63], [3.077, 2.417, 22.825], [5.839, 4.174, 24.582], [5.446, 2.361, 20.621], [3.398, 0.666, 24.638], [8.162, 7.851, 19.076], [6.422, 3.8, 17.356], [1.807, 5.974, 19.034], [1.671, 0.761, 20.866], [7.212, 0.671, 23.115], [1.745, 7.684, 20.98], [8.323, 5.921, 22.829], [5.838, 7.664, 24.578], [4.933, 5.096, 16.69], [7.209, 4.171, 23.11], [5.59, 9.38, 20.496], [4.545, 2.418, 24.214], [1.538, 2.471, 18.744], [5.799, 2.424, 22.631], [6.842, 2.462, 19.328], [0.588, 7.67, 24.592], [5.799, 9.414, 22.625], [1.96, 4.168, 23.109], [1.961, 0.667, 23.111], [8.103, 0.676, 19.086], [1.97, 2.411, 16.808], [4.061, 6.672, 13.329], [0.191, 1.908, 16.343], [8.473, 6.023, 16.142], [5.453, 1.225, 14.949], [4.432, 5.719, 18.712], [5.084, 10.163, 16.688], [8.306, 2.614, 15.324], [7.682, 9.498, 13.826], [3.049, 3.988, 17.147], [3.021, 0.939, 17.085], [4.42, 7.602, 20.596], [6.695, 1.074, 17.196], [9.367, 2.448, 18.866], [4.631, 7.926, 14.692], [0.822, 8.253, 11.974], [8.699, 7.547, 17.123], [6.198, 8.68, 15.515], [4.023, 2.382, 19.148], [6.539, 2.458, 15.96], [4.238, 2.608, 13.474], [5.547, 8.871, 13.072], [2.227, 2.77, 14.815]]}, "run_times": ["melt and quench of 2 cells with the learned potential PET-MAD, 64 runs (168 atoms): 2,266 to 6,217 s each on 4 vCPUs (AMD EPYC, Intel Xeon).", "r²SCAN relaxation, 128 runs (168 atoms): 132 to 744 s each on 16 vCPUs (AMD EPYC, Intel Xeon).", "HSE06 single point, 4 runs (168 atoms): 416 to 631 s each on 16 vCPUs (AMD EPYC)."]}